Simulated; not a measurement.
{"material": "amorphous SnTiO₄ on 4H-SiC", "family": "amorphous insulators on GaN and silicon carbide", "design": {"channel": "4H-SiC", "host": "Ti", "guest": "Sn", "share": 0.5, "nitrogen": 0}, "what": "one cell of amorphous SnTiO₄", "formula": "Sn18Ti18O72", "method": "Quenched from the melt with the learned potential PET-MAD, which also gave the vibrations, and relaxed with its cell in r²SCAN (our DFT code). The gap with vibrations is from one snapshot, so its difference from the gap at rest is noisy. A gap is at Γ. It passes over one filled level for every 20 anions, and up to as many empty ones that are spread over fewer than ten atoms. The optical permittivity is from r²SCAN in VASP.", "check_against_measurements": {"summary": "Barriers for holes were compared with 18 photoemission values from three groups, mostly of simple oxides on GaN. A change of insulator within one group's values was 0.63 eV off, against 1.03 eV for predicting no change, but among the metal oxides alone it was hardly better than predicting no change. Barriers for electrons failed the same check (1.6 eV off, no better than no change), and oxynitrides, the interface's own dipole and the other properties are unchecked.", "properties": {"barrier for holes": {"bar": "missed, with an error in a change of 0.63 eV, where 0.5 was allowed and predicting no change gives 1.03", "least_change_taken_as_resolved": "0.65 eV"}}, "failed": {"barrier for electrons": "an error in a change of 1.63 eV, against a bar of 0.50 and 1.60 for predicting no change"}}, "known_limit": "Against 12 measured cases on GaN and SiC, ten of this method's conduction edges were within about 0.8 eV, as often high as low. MgO's was about 3 eV too low, and that of an oxide of Al and Ti 1.5 eV too high. So a change in the barrier for electrons between insulators was no better than predicting none.", "caveats": ["By our own rule, a cell is partly crystallised if its cations' strongest Bragg peak is over half a perfect crystal's. Glassy ones have 0.15 to 0.4 of it, and some lie between.", "The hybrid's gaps of these glasses can miss those of real films by about 2 eV either way. Silica's is 9.9 eV against a measured 8.9 (Afanas'ev and Stesmans, 2000), and MgO's barriers on GaN are 2.3 eV for holes and 0.1 for electrons, against a measured 1.2 and 2.8 (Supardan and colleagues, 2019)."], "quench_ps": 14.4, "partly_crystallised": false, "density_g_cm3": 4.309, "optical_permittivity_zz": 3.727, "gap_ev": {"r2scan": 3.062, "hse06": 4.096, "dielectric_dependent_pbe0": 5.018, "dielectric_dependent_pbe0_with_vibrations": 4.715}, "cations": {"Sn": {"anions_around": 5.5, "median_bond_angstrom": 2.054}, "Ti": {"anions_around": 4.944, "median_bond_angstrom": 1.916}}, "largest_force_left_ev_angstrom": 0.049, "structure_from_learned_potential": {"lattice_angstrom": [[11.715, 0.0, 0.0], [0.0, 11.715, 0.0], [0.0, 0.0, 11.715]], "sites_fractional": [["Sn", 0.6356, 0.2471, 0.9413], ["O", 0.519, 0.3481, 0.8582], ["O", 0.3936, 0.0256, 0.6882], ["Sn", 0.6214, 0.8155, 0.6095], ["O", 0.2829, 0.0957, 0.4983], ["O", 0.5505, 0.9095, 0.2297], ["O", 0.5916, 0.6112, 0.8848], ["Ti", 0.7649, 0.2943, 0.3681], ["O", 0.8848, 0.6121, 0.6823], ["O", 0.3138, 0.4343, 0.8337], ["O", 0.2922, 0.3286, 0.035], ["O", 0.3742, 0.2554, 0.6814], ["O", 0.0544, 0.1211, 0.7273], ["O", 0.8216, 0.1333, 0.6345], ["Ti", 0.1946, 0.3607, 0.305], ["Sn", 0.8326, 0.4841, 0.0799], ["Ti", 0.7785, 0.3058, 0.6604], ["O", 0.2198, 0.899, 0.6156], ["Sn", 0.4631, 0.2184, 0.3203], ["Ti", 0.4839, 0.946, 0.3611], ["O", 0.9324, 0.1208, 0.9546], ["Sn", 0.4207, 0.4646, 0.4412], ["Ti", 0.5406, 0.6314, 0.0232], ["O", 0.1389, 0.1703, 0.0655], ["O", 0.785, 0.7574, 0.8226], ["O", 0.7831, 0.4118, 0.2506], ["O", 0.5666, 0.1167, 0.8493], ["Ti", 0.1374, 0.6479, 0.8593], ["O", 0.9082, 0.3787, 0.6642], ["O", 0.818, 0.5657, 0.9255], ["O", 0.7915, 0.8203, 0.589], ["O", 0.728, 0.1255, 0.0369], ["Sn", 0.1254, 0.3546, 0.0257], ["Sn", 0.1867, 0.9571, 0.4529], ["O", 0.0762, 0.2866, 0.3599], ["Ti", 0.8857, 0.7743, 0.6958], ["O", 0.5229, 0.309, 0.0645], ["O", 0.2548, 0.1647, 0.8424], ["O", 0.295, 0.2516, 0.2529], ["Ti", 0.3248, 0.8674, 0.7145], ["Sn", 0.1061, 0.6082, 0.1271], ["O", 0.4354, 0.7898, 0.6364], ["Sn", 0.0911, 0.1207, 0.895], ["Ti", 0.3978, 0.7407, 0.4811], ["Ti", 0.2339, 0.8595, 0.9681], ["Ti", 0.4083, 0.1362, 0.5671], ["O", 0.1241, 0.525, 0.9741], ["Sn", 0.2243, 0.3169, 0.7505], ["O", 0.1599, 0.7316, 0.0234], ["O", 0.9748, 0.9055, 0.6852], ["Ti", 0.8714, 0.204, 0.0656], ["Ti", 0.6843, 0.0916, 0.7218], ["Sn", 0.4748, 0.9282, 0.0794], ["O", 0.0774, 0.8299, 0.429], ["Ti", 0.9616, 0.0493, 0.6346], ["O", 0.1338, 0.3803, 0.6264], ["O", 0.6146, 0.9758, 0.6541], ["O", 0.7719, 0.0004, 0.8206], ["O", 0.0019, 0.7313, 0.8606], ["O", 0.9234, 0.1392, 0.1904], ["O", 0.0256, 0.5557, 0.4906], ["O", 0.4258, 0.2865, 0.4705], ["O", 0.6826, 0.4316, 0.7125], ["O", 0.4076, 0.0692, 0.2544], ["O", 0.4635, 0.7615, 0.0491], ["O", 0.1299, 0.9585, 0.9301], ["O", 0.954, 0.3538, 0.0623], ["O", 0.5503, 0.8372, 0.4545], ["O", 0.46, 0.6258, 0.4039], ["O", 0.4242, 0.5325, 0.042], ["Ti", 0.7562, 0.9769, 0.9686], ["O", 0.6596, 0.5482, 0.1138], ["O", 0.5089, 0.0817, 0.444], ["O", 0.7322, 0.3455, 0.5035], ["O", 0.7438, 0.3378, 0.0467], ["O", 0.3624, 0.9195, 0.8768], ["O", 0.8598, 0.1842, 0.4001], ["O", 0.0911, 0.3005, 0.8675], ["O", 0.6326, 0.2409, 0.2831], ["O", 0.6159, 0.9271, 0.9849], ["O", 0.0375, 0.0529, 0.4896], ["O", 0.2653, 0.6764, 0.5183], ["O", 0.748, 0.2413, 0.8098], ["O", 0.2433, 0.7592, 0.8209], ["O", 0.153, 0.0433, 0.2912], ["O", 0.4538, 0.4851, 0.6031], ["Sn", 0.7233, 0.5889, 0.7709], ["Sn", 0.0097, 0.1342, 0.3373], ["O", 0.4112, 0.09, 0.0299], ["O", 0.4821, 0.4029, 0.2886], ["O", 0.6277, 0.6569, 0.6499], ["O", 0.2925, 0.9257, 0.1052], ["Sn", 0.2662, 0.0964, 0.1574], ["O", 0.3398, 0.8729, 0.3951], ["Sn", 0.6165, 0.3927, 0.1809], ["Sn", 0.52, 0.3606, 0.6888], ["Ti", 0.0193, 0.4891, 0.6311], ["Sn", 0.4023, 0.0848, 0.8535], ["O", 0.1073, 0.5726, 0.7342], ["O", 0.5989, 0.2164, 0.6416], ["O", 0.8472, 0.8544, 0.0219], ["O", 0.1355, 0.4415, 0.1801], ["Sn", 0.126, 0.6713, 0.4267], ["O", 0.9339, 0.6239, 0.1032], ["O", 0.1669, 0.6666, 0.2668], ["Ti", 0.3999, 0.4033, 0.9623], ["Ti", 0.8792, 0.7223, 0.9521], ["O", 0.2562, 0.4614, 0.3999]]}, "structure_after_r2scan": {"lattice_angstrom": [[11.787, 0.364, 0.052], [0.364, 11.533, 0.311], [0.052, 0.311, 11.786]], "sites_fractional": [["Sn", 0.6358, 0.2434, 0.9408], ["O", 0.5139, 0.3498, 0.8551], ["O", 0.3978, 0.0277, 0.6882], ["Sn", 0.6292, 0.8217, 0.6102], ["O", 0.2777, 0.103, 0.5016], ["O", 0.5446, 0.893, 0.2319], ["O", 0.587, 0.6223, 0.8764], ["Ti", 0.7555, 0.2964, 0.3707], ["O", 0.8888, 0.6061, 0.6912], ["O", 0.306, 0.4472, 0.8327], ["O", 0.2889, 0.3264, 0.0339], ["O", 0.378, 0.2632, 0.6818], ["O", 0.0555, 0.1168, 0.7315], ["O", 0.8257, 0.1359, 0.637], ["Ti", 0.1849, 0.3651, 0.3136], ["Sn", 0.8249, 0.4771, 0.08], ["Ti", 0.7813, 0.3103, 0.6596], ["O", 0.2254, 0.9033, 0.6259], ["Sn", 0.4556, 0.2233, 0.3193], ["Ti", 0.4874, 0.9456, 0.362], ["O", 0.9397, 0.1265, 0.9554], ["Sn", 0.411, 0.4735, 0.4295], ["Ti", 0.529, 0.6322, 0.0123], ["O", 0.14, 0.1687, 0.0656], ["O", 0.7853, 0.757, 0.8172], ["O", 0.7728, 0.4097, 0.245], ["O", 0.57, 0.1156, 0.8506], ["Ti", 0.1475, 0.6424, 0.8555], ["O", 0.9083, 0.3792, 0.6605], ["O", 0.8161, 0.5584, 0.9232], ["O", 0.7985, 0.8246, 0.5859], ["O", 0.7303, 0.115, 0.0397], ["Sn", 0.1197, 0.3512, 0.0279], ["Sn", 0.1938, 0.9574, 0.4613], ["O", 0.0666, 0.2906, 0.3621], ["Ti", 0.8907, 0.7733, 0.6947], ["O", 0.521, 0.3048, 0.0627], ["O", 0.2574, 0.1646, 0.8398], ["O", 0.2848, 0.2563, 0.2579], ["Ti", 0.3325, 0.8636, 0.7221], ["Sn", 0.0938, 0.608, 0.1234], ["O", 0.4454, 0.7899, 0.64], ["Sn", 0.0971, 0.1215, 0.8951], ["Ti", 0.4123, 0.7352, 0.4886], ["Ti", 0.2487, 0.8498, 0.9768], ["Ti", 0.4003, 0.1412, 0.5665], ["O", 0.1149, 0.5236, 0.9738], ["Sn", 0.2277, 0.326, 0.755], ["O", 0.1738, 0.7208, 0.0248], ["O", 0.9783, 0.9002, 0.6882], ["Ti", 0.8713, 0.1947, 0.068], ["Ti", 0.689, 0.0937, 0.7232], ["Sn", 0.4728, 0.9224, 0.0826], ["O", 0.0987, 0.8274, 0.4375], ["Ti", 0.9677, 0.0501, 0.6392], ["O", 0.1362, 0.3836, 0.627], ["O", 0.6215, 0.9796, 0.6579], ["O", 0.776, 0.9973, 0.8269], ["O", 0.0058, 0.7266, 0.8666], ["O", 0.9304, 0.1247, 0.1923], ["O", 0.0266, 0.5688, 0.4981], ["O", 0.4103, 0.2957, 0.4638], ["O", 0.6797, 0.4343, 0.7142], ["O", 0.4146, 0.076, 0.2498], ["O", 0.4405, 0.762, 0.0428], ["O", 0.1418, 0.9548, 0.935], ["O", 0.9501, 0.3455, 0.0684], ["O", 0.5625, 0.8357, 0.4556], ["O", 0.467, 0.6298, 0.3917], ["O", 0.4179, 0.5325, 0.0316], ["Ti", 0.7492, 0.9668, 0.9725], ["O", 0.6475, 0.547, 0.1037], ["O", 0.501, 0.0843, 0.444], ["O", 0.7332, 0.3537, 0.503], ["O", 0.7395, 0.3323, 0.0449], ["O", 0.3688, 0.9164, 0.8767], ["O", 0.8561, 0.1822, 0.3957], ["O", 0.0919, 0.3062, 0.8684], ["O", 0.626, 0.2422, 0.289], ["O", 0.6138, 0.9097, 0.99], ["O", 0.0408, 0.054, 0.4934], ["O", 0.2808, 0.6729, 0.5169], ["O", 0.7469, 0.2364, 0.8103], ["O", 0.2552, 0.7539, 0.8257], ["O", 0.1607, 0.0475, 0.2977], ["O", 0.4536, 0.4924, 0.5882], ["Sn", 0.7254, 0.5867, 0.7724], ["Sn", 0.0104, 0.1352, 0.3383], ["O", 0.4125, 0.0871, 0.0253], ["O", 0.47, 0.4089, 0.2769], ["O", 0.6405, 0.6573, 0.6417], ["O", 0.2937, 0.9264, 0.1122], ["Sn", 0.268, 0.0964, 0.1602], ["O", 0.3506, 0.8761, 0.4047], ["Sn", 0.6082, 0.3892, 0.1739], ["Sn", 0.5202, 0.3668, 0.6857], ["Ti", 0.0159, 0.4961, 0.6356], ["Sn", 0.4086, 0.0818, 0.8507], ["O", 0.1109, 0.5795, 0.7306], ["O", 0.6054, 0.2234, 0.639], ["O", 0.8499, 0.846, 0.0213], ["O", 0.128, 0.4381, 0.1808], ["Sn", 0.1423, 0.6622, 0.4243], ["O", 0.9227, 0.6156, 0.0955], ["O", 0.1183, 0.6786, 0.2618], ["Ti", 0.3941, 0.4027, 0.9602], ["Ti", 0.8785, 0.7153, 0.9477], ["O", 0.2436, 0.4868, 0.3894]]}, "run_times": ["r²SCAN and HSE06 on the channel's crystal in our DFT code (8 atoms): 8 s on 16 vCPUs (Intel Xeon).", "melt, quench and vibrations of the glass with PET-MAD, 6 runs (108 atoms): 1,410 to 3,450 s each on 4 vCPUs (AMD EPYC).", "r²SCAN relaxation of the glass in our DFT code, 6 runs (108 atoms): 297 to 1,171 s each on 16 vCPUs (Intel Xeon).", "levels of the glass in our DFT code, once with HSE06 and twice with dielectric-dependent PBE0, 6 runs (108 atoms): 498 to 1,029 s each on 16 vCPUs (Intel Xeon).", "melt and quench of the insulator on the channel with PET-MAD, 10 runs (282 atoms): 1,013 to 1,596 s each on 16 vCPUs (AMD EPYC, Intel Xeon).", "r²SCAN relaxation of the stack in our DFT code, 10 runs (378 atoms): 293 to 810 s each on 16 vCPUs (Intel Xeon)."]}